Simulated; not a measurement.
{"formula": "V2CuSn", "space_group": "P4/mmm", "property": "magnetic moments under pressure", "method": {"name": "r²SCAN, from cells of slightly less and more volume with the shape and atoms relaxed, at 0 K", "program": "dft", "known_error": "In our tests of r²SCAN on three strongly magnetic metals, the net moment's fall with pressure was within 12% of the measured one in two of them, but three times too small in YFe₂, and in 29 crystals whose d ln m/d ln V was 1 or more, another meta-GGA found no magnetic order in half, and typically differed by a factor of two in the rest."}, "notes": ["r²SCAN can give V, Cr or Mn moments that are too large, or that the real metal lacks, and may then make it far too soft. In one test, on ten metals in which a third or more of the atoms were of those elements and had at least 1 μB, three bulk moduli were 24 to 43% below the measured ones, and the rest within 18%.", "The values leave out spin–orbit coupling.", "The remaining notes are on the crystal's structure and ground state.", "r²SCAN can give a metal moments that are too large, or that the real one lacks, and can choose the wrong order.", "r²SCAN's large moments on V made several metals' volumes over 5% too large in our tests."], "structure": {"cell": {"a": 3.822, "c": 4.182}, "sites": [["V", "2e", 0, 0.5, 0.5], ["Cu", "1a", 0, 0, 0], ["Sn", "1c", 0.5, 0.5, 0]], "relaxed_in": "r²SCAN", "starting_structure": "a calculated one from the Alexandria database"}, "values": {"log_moment_slope_with_log_volume": 1.78, "hydrostatic_bulk_modulus_GPa": 119}, "ground_state": {"method": "r²SCAN", "program": "dft", "energy_above_hull_meV_per_atom": 30, "magnetic_order": "antiferromagnetic"}, "notes_on_the_results": {"notes": ["With 2% less and more volume (steps of 0.02 in ln V), and the shape and atoms relaxed, in the same magnetic order, the pressure changes by +2.49 and −2.25 GPa, which is a bulk modulus of 119 GPa. Each 1% of volume changes a by 0.39% and c by 0.22%.", "The integral of the spin density's size, which is 1.06 μB per atom, changes by −3.61% when squeezed and by +3.50% when stretched, so d ln m/d ln V is 1.78."]}, "run_times": {"this_property": ["r²SCAN relaxation in a fixed cell, 5 runs (8 atoms, 726 k-points, spin-polarised, 1 step): 18 to 24 s each on 16 vCPUs (Intel Xeon), summing to 1.8 min."]}}